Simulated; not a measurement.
{"material": "amorphous C₂₉N₂₅H₂₃Si₂₃ at 2.001 g/cm³", "nominal_atomic_percent": {"C": 29.0, "H": 23.0, "N": 25.0, "Si": 23.0}, "how_its_cells_were_made": "Learned potentials (NEPs) cooled 6 melts of about 119 atoms (starting temperature 3400 to 4000 K) at 7.4 to 35 K/ps, at the stated density. Of several coolings of each, the amorphous one of lowest energy was annealed by the learned potential PET-MAD. The amorphous ones were 6 from NEP89. VASP, in r²SCAN+rVV10 without spin, then relaxed each glass's atoms at 0 K. Springs hindered gas molecules from forming while it was hot. The density is an input. So fast a quench leaves far more dangling bonds than a real film has, and the composition may really crystallise or unmix.", "cell": "Number 3 of 5. One cell's values scatter about the glass's.", "atoms_in_the_cell": {"C": 34, "H": 27, "N": 29, "Si": 27}, "structure": {"method": "A learned potential's quench, last relaxed in r²SCAN+rVV10 by our DFT code.", "cubic_cell_side_angstrom": 10.991, "positions_angstrom": {"C": [[9.03, 5.2, 6.28], [0.58, 9.58, 3.76], [0.73, 0.98, 10.48], [0.56, 1.4, 0.76], [7.04, 2.45, 5.5], [1.7, 10.5, 4.07], [2.68, 10.22, 3.17], [6.72, 6.95, 1.24], [10.69, 1.35, 9.4], [6.27, 8.33, 1.3], [6.58, 1.81, 2.57], [7.88, 4.11, 9.23], [4.14, 4.78, 5.92], [2.83, 4.53, 5.3], [8.27, 3.0, 5.16], [10.22, 7.2, 7.83], [2.27, 9.13, 2.3], [6.71, 3.4, 9.51], [8.55, 4.17, 5.83], [2.59, 8.13, 7.45], [6.42, 1.48, 1.27], [4.04, 6.44, 8.89], [6.22, 1.39, 4.99], [6.91, 8.85, 6.6], [4.92, 8.6, 1.81], [7.12, 9.38, 1.11], [4.52, 1.63, 6.79], [2.49, 5.31, 4.12], [1.7, 1.69, 1.68], [3.29, 7.33, 8.05], [6.19, 1.0, 3.67], [1.01, 8.74, 2.67], [10.17, 7.13, 9.14], [5.08, 0.92, 5.8]], "H": [[9.98, 8.19, 7.37], [5.6, 0.12, 3.43], [0.04, 0.97, 8.44], [3.6, 10.78, 3.08], [2.49, 4.64, 3.24], [4.53, 5.63, 8.35], [7.27, 6.69, 0.33], [9.06, 10.42, 8.26], [6.6, 2.97, 6.35], [4.4, 5.84, 5.89], [7.85, 4.91, 8.49], [4.57, 0.04, 5.39], [4.69, 7.83, 2.56], [2.61, 1.14, 1.43], [1.95, 2.75, 1.51], [4.5, 4.35, 0.44], [4.27, 4.36, 6.91], [4.87, 7.0, 9.36], [5.94, 6.22, 1.44], [7.75, 4.7, 2.99], [1.48, 1.57, 2.74], [6.98, 2.8, 2.84], [2.53, 6.49, 1.34], [3.14, 6.17, 3.93], [5.08, 2.48, 7.17], [4.94, 9.53, 2.36], [4.89, 4.29, 5.26]], "N": [[9.25, 9.39, 4.88], [9.64, 9.79, 10.74], [2.41, 0.02, 8.16], [0.08, 5.82, 2.52], [1.57, 1.85, 6.25], [8.5, 5.32, 2.72], [9.33, 0.05, 2.2], [2.63, 2.98, 8.52], [9.9, 3.0, 2.55], [0.84, 9.47, 9.23], [10.46, 1.07, 4.59], [8.85, 2.43, 0.25], [9.3, 8.03, 2.11], [10.02, 4.87, 0.23], [1.4, 5.21, 9.81], [3.66, 4.21, 10.87], [0.73, 4.57, 7.2], [5.5, 3.54, 8.96], [0.32, 7.46, 0.3], [4.01, 1.43, 10.2], [3.03, 6.87, 0.54], [7.2, 7.45, 4.06], [0.13, 6.88, 5.27], [3.16, 9.83, 10.7], [10.72, 2.88, 9.29], [6.36, 9.02, 7.6], [7.51, 0.49, 10.13], [0.52, 9.94, 6.36], [0.2, 3.92, 4.67]], "Si": [[10.69, 8.59, 10.12], [1.91, 10.72, 9.81], [10.9, 8.7, 5.24], [4.43, 10.93, 10.57], [0.9, 0.48, 5.43], [1.55, 9.58, 7.67], [10.92, 7.47, 1.93], [9.86, 4.66, 1.94], [7.25, 2.11, 10.76], [3.29, 8.54, 0.89], [7.82, 8.54, 5.04], [4.03, 3.01, 9.66], [9.11, 0.06, 9.61], [9.4, 3.63, 10.16], [1.13, 3.84, 8.77], [9.84, 1.68, 1.44], [9.94, 10.61, 3.75], [6.48, 10.85, 0.4], [1.33, 3.55, 5.92], [0.6, 5.59, 4.11], [2.81, 1.55, 7.51], [9.97, 2.72, 4.23], [7.98, 6.97, 2.63], [10.63, 5.88, 6.68], [8.89, 9.53, 1.27], [3.01, 5.69, 10.29], [0.0, 6.03, 10.39]]}}, "density": {"method": "It's an input.", "g_per_cm3": 2.0}, "pressure": {"method": "The static pressure at that density, in r²SCAN+rVV10 by our DFT code.", "known_error": "It was within 1.5 GPa of VASP's in 19 films. It depends on the quench, and isn't a prediction of a deposited film's stress.", "gpa": 0.5}, "thermal_conductivity": {"method": "Calculated by the harmonic theory of Allen and Feldman, in r²SCAN+rVV10 without spin, by our plane-wave PAW DFT code. That relaxed the cell's atoms again at its volume, to 0.003 eV/Å, and found its force constants by perturbation theory, at 500 eV and the k-point (¼, ¼, ¼). They were interpolated to 4×4×4 wavevectors. The long-ranged forces of the Born charges are left out in this cell, where the filled and empty levels at that k-point, which may be a defect's, lie within 0.5 eV, and the levels there are smeared by 0.05 eV. A mode's diffusivity sums its couplings to the others by the heat flux, and we gave that sum's delta function a Gaussian's standard deviation of 1.9 meV, which is four spacings of the lower half of the modes. The modes have Bose–Einstein statistics, and the structure is frozen at every temperature. Anharmonicity, the long free paths of sound waves, any electrons' heat and a film's interfaces are left out.", "known_error": "It failed its check, and can read far too low. For 17 films of silicon nitride, silicon and carbon at room temperature, it gave a median 0.7 of the measured value, and 0.4 to 1.0 for eight in ten. It told them apart no better than one constant does. Hydrogenated silicon came out at a third of the measured value, and a bulk diamond-like carbon at under a tenth. Three carbon films read 0.8 to 1.5 at room temperature, and 0.4 to 0.9 at 100 K.", "at_300_k_w_per_m_k": 0.786, "along_x_y_and_z_at_300_k_w_per_m_k": [0.678, 0.941, 0.738], "by_temperature_w_per_m_k": {"100 K": 0.341, "150 K": 0.511, "200 K": 0.635, "250 K": 0.723, "300 K": 0.786, "400 K": 0.866, "500 K": 0.912, "600 K": 0.94}}, "notes_on_the_results": {"remarks": ["One melt gave no relaxation. The relaxation stalled."]}, "run_times": ["r²SCAN+rVV10 relaxation, perturbation theory and Allen–Feldman sums in our DFT code (117 atoms): 563 s on 16 vCPUs (AMD EPYC)."]}